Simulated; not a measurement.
{"formula": "In14GaBi", "space_group": "P4/mmm", "property": "relaxed structure and formation energy", "method": {"name": "r²SCAN", "program": "dft", "known_error": "On alloys and other crystals with few anions or none in our tests, it missed measured formation enthalpies by 0.05 eV per atom and volumes by 1.5% on average. Its competing phases and elements may have used any of our builds. Put on one zero, their energies agreed within 0.13 meV per atom in nine of ten, but about one magnetic run in fifty ended in another state."}, "notes": ["A learned potential took the relaxation's first steps, and DFT finished it. No distortion of lower symmetry was looked for, except any that an order of spins or orbitals brings, so the crystal may be unstable against one.", "The hull is built from a list of measured and predicted phases of these elements, in the same method. Most of those were relaxed by a learned potential and then loosely by DFT, which in a few left the potential's cell as it was.", "Without spin–orbit coupling, which lowers free atoms of Tl, Pb, Bi and Po, the cohesive energy is too high.", "The states at the Fermi level are averaged over about 0.1 eV.", "A label such as In1 counts that element's sites, in the structure's order.", "The formation energy is relative to tetragonal In, α-Ga and rhombohedral Bi.", "Our list of phases has no other structure of this formula, so none was compared."], "structure": {"cell": {"a": 6.884, "c": 8.9}, "sites": [["In", "1a", 0, 0, 0], ["In", "1c", 0.5, 0.5, 0], ["In", "2e", 0, 0.5, 0.5], ["In", "2f", 0, 0.5, 0], ["In", "8r", 0.2428, 0.2428, 0.2516], ["Ga", "1b", 0, 0, 0.5], ["Bi", "1d", 0.5, 0.5, 0.5]], "relaxed_in": "r²SCAN", "before_relaxation": {"source": "a calculated one from the Alexandria database", "space_group": "P4/mmm", "cell": {"a": 6.95, "c": 8.992}, "sites": [["In", "1a", 0, 0, 0], ["In", "1c", 0.5, 0.5, 0], ["In", "2e", 0, 0.5, 0.5], ["In", "2f", 0, 0.5, 0], ["In", "8r", 0.2442, 0.2442, 0.2504], ["Ga", "1b", 0, 0, 0.5], ["Bi", "1d", 0.5, 0.5, 0.5]]}}, "values": {"formation_energy_eV_per_atom": 0.033, "energy_above_hull_meV_per_atom": 60, "cohesive_energy_eV_per_atom": 2.39, "band_gap_eV": 0.0, "states_at_fermi_level_per_eV_per_atom": 0.43, "unenhanced_sommerfeld_coefficient_mJ_per_K2_per_mol_of_atoms": 1.01, "density_g_per_cm3": 7.43, "volume_Å3_per_atom": 26.36, "magnetic_order": "none", "formation_energy_with_spin_orbit_eV_per_atom": 0.032, "band_gap_with_spin_orbit_eV": 0.0, "states_at_fermi_level_with_spin_orbit_per_eV_per_atom": 0.43, "dimensions_of_bonding": 3, "is_polar": false, "nearest_neighbours_Å": {"In–Ga": 3.24, "In–In": 3.26, "In–Bi": 3.34}, "neighbours": {"In1": "12 In (8 at 3.26 and 4 at 3.44 Å) [cuboctahedron]", "In2": "12 In (8 at 3.36 and 4 at 3.44 Å) [cuboctahedron]", "In3": "8 In at 3.29 Å, 2 Ga at 3.44 Å and 2 Bi at 3.44 Å [cuboctahedron]", "In4": "12 In (8 at 3.31 and 4 at 3.44 Å) [cuboctahedron]", "In5": "1 Ga at 3.24 Å, 10 In at 3.26 to 3.54 Å and 1 Bi at 3.34 Å [cuboctahedron]", "Ga": "12 In (8 at 3.24 and 4 at 3.44 Å) [cuboctahedron]", "Bi": "12 In (8 at 3.34 and 4 at 3.44 Å) [cuboctahedron]"}, "lowest_mixture_of_other_formulas": [{"formula": "In", "space_group": "Cmce", "share_of_atoms": 0.812, "formation_energy_eV_per_atom": -0.019, "lies_below_the_elements_reference": true, "structure_is_by_analogy": true}, {"formula": "InBi", "space_group": "F-43m", "share_of_atoms": 0.125, "formation_energy_eV_per_atom": -0.087, "structure_is_from": "the Materials Project"}, {"formula": "Ga", "share_of_atoms": 0.062}], "energy_above_that_mixture_meV_per_atom": 60}, "notes_on_the_results": {"notes": ["The values with spin–orbit coupling rest on a further run, with no atom moved. All the others leave it out. The coupling's change in the states at the Fermi level is only rough, above all near a band's edge, since its tetrahedra aren't corrected for the bands' curvature.", "The InBi in the mixture lies 63 meV per atom below a measured form, which is in space group P4/nmm (COD 9008957).", "No moments survive from a start with parallel spins."]}, "run_times": {"relaxation_and_ground_state": ["The learned potential PET-MAD, first guess at the structure, which DFT may not use (16 atoms): 11 s on 4 vCPUs (AMD EPYC).", "r²SCAN single point, 3 runs (16 atoms): from 14 s (72 k-points, light settings) to 24 s (72 k-points, spin-polarised, light settings) on 4 vCPUs, summing to 58 s.", "r²SCAN relaxation, 2 runs (16 atoms): 17 s (96 k-points, 10 steps) and 26 s (490 k-points, 6 steps) on 16 vCPUs (AMD EPYC).", "r²SCAN single point with band energies (16 atoms, 96 k-points, bands at 78 k-points): 12 s on 16 vCPUs (AMD EPYC).", "r²SCAN single point with density of states (16 atoms, 54 k-points, 432-point k-mesh for the density of states): 13 s on 16 vCPUs (AMD EPYC).", "r²SCAN+SOC single point with density of states (16 atoms, 54 k-points, 432-point k-mesh for the density of states): 42 s on 16 vCPUs (AMD EPYC).", "Together these used 34 vCPU-minutes."]}}